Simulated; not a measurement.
{"formula": "Fe3V(PO4)6", "space_group": "R3", "property": "orbital make-up of the electronic states", "method": {"name": "r²SCAN+U (U = 2.5 eV on Fe and 1 eV on V), with Löwdin's projections of the states", "program": "our DFT code", "known_error": "In our tests on eleven compounds of Cr to Ni, VASP's U, which acts on other orbitals than our DFT code's, gave the d states 1 to 9 points more of the valence edge, in one made the lowest empty state another band's, and moved the d states' centre up by up to 0.4 eV and the anion's p down by up to 0.6 in the five where those were compared, while another choice of orbitals often changes a share by 10 to 60% of itself."}, "notes": ["Our DFT code projects the states on free atoms' orbitals, made orthogonal by Löwdin's method, and our own script averages over energy, so counts and shares are approximate.", "A shell's centre is the mean energy of the middle 80% of its filled states, over all its element's atoms, and its marks are the means around their 10% and 90% points. Its count includes its share of the bonds, so a formally empty shell has one too.", "What a shell has below the lowest energy that is counted, as in the 2s bands of N, O and F, is left out, so its count can be short.", "Energies are from the Fermi level, and states are counted down to −12 eV. A shell may have gaps between its marks, so its centre is a mean and needn't be a level. Weight in a distant band can pull a mark far out, and the centre too.", "The U lowers the filled states of the shell that it acts on and raises the empty ones, so these figures depend on its size.", "Densities of states are of both spins, and are converged to about 5%, except beside narrow peaks and in dips. Those at the Fermi level are averaged over about 0.1 eV, so beside a steep edge they take in its tail.", "The rest of the states lies in shells that aren't named, such as most elements' outer s, or in no orbital, as between the atoms. Most metals' empty p shells aren't projected on, so their neighbours' counts and shares take in part of that weight.", "The remaining notes are on the crystal's structure and ground state.", "r²SCAN+U can choose the wrong magnetic order, or give one to a crystal that really has none."], "caution": "The crystal's structure or ground state is in some doubt; see the notes after the results.", "values": {"filled_shells": {"Fe 3d": {"electrons_per_atom": 5.6, "centre_eV": -5.65, "lower_mark_eV": -7.7, "upper_mark_eV": -1.8}, "V 3d": {"electrons_per_atom": 2.8, "centre_eV": -4.27, "lower_mark_eV": -7.8, "upper_mark_eV": -1.3}, "P 3p": {"electrons_per_atom": 1.0, "centre_eV": -5.0, "lower_mark_eV": -6.9, "upper_mark_eV": -2.2}, "O 2p": {"electrons_per_atom": 4.9, "centre_eV": -2.93, "lower_mark_eV": -6.8, "upper_mark_eV": -0.6}}, "states_at_the_fermi_level_per_eV_per_atom": 0.27, "mean_states_per_eV_per_atom_in_ranges_from_the_fermi_level": {"−1.5 to 0 eV": 0.71, "−0.3 to 0 eV": 0.44, "0 to 0.3 eV": 0.2, "0 to 1.5 eV": 0.079}, "shares_at_the_fermi_level_percent": {"O 2p": 95, "Fe 3d": 3, "the rest": 1}, "states_at_the_fermi_level_per_eV_per_atom_of_its_element": {"Fe 3d": 0.092, "V 3d": 0.041, "P 3p": 0.005, "O 2p": 0.37}}, "structure": {"cell": {"a": 8.401, "c": 21.751}, "sites": [["Fe", "3a", 0, 0, 0], ["Fe", "3a", 0, 0, 0.2216], ["Fe", "3a", 0, 0, 0.5075], ["V", "3a", 0, 0, 0.7232], ["P", "9b", 0.0469, 0.6688, 0.7794], ["P", "9b", 0.0568, 0.3849, 0.2794], ["O", "9b", 0.0035, 0.8125, 0.0541], ["O", "9b", -0.0139, 0.814, 0.771], ["O", "9b", 0.0711, 0.2152, 0.5589], ["O", "9b", 0.0974, 0.23, 0.2697], ["O", "9b", 0.1274, 0.4831, 0.6166], ["O", "9b", 0.1875, 0.7357, 0.1225], ["O", "9b", 0.1516, 0.488, 0.339], ["O", "9b", 0.1828, 0.7331, 0.8326]], "relaxed_in": "r²SCAN+U (U = 2.5 eV on Fe and 1 eV on V)", "starting_structure": "a calculated one from the Alexandria database"}, "ground_state": {"method": "r²SCAN+U", "program": "our DFT code", "energy_above_hull_meV_per_atom": 130, "magnetic_order": "ferrimagnetic"}, "notes_on_the_results": {"notes": ["Within 1.5 eV of the Fermi level the density of states, per eV and atom and averaged over about 0.1 eV, is highest (0.88) at −0.70 eV. Within 1.5 eV of the Fermi level it is lowest (0.000) at +1.25 eV.", "The remaining notes are on the crystal's structure and ground state.", "The Fe ions lie on a symmetry axis and, by a rough count from the net moment, may have their d level partly filled. Uniform strains that split it led to no clearly lower state, but no run started from a Jahn–Teller distortion that alternates from ion to ion. So r²SCAN+U could have missed a gap that needs such a distortion, or an order of the orbitals or charges.", "The electrons with a U may settle in several states, and this is the lowest that a search found in this cell.", "The ground state's Fermi level lies about 0.5 eV below a gap of about 1.4 eV, with 4 holes between them for every 34 atoms.", "The crystal comes out as a metal with its U, which suits insulators: a U favours moments, and an order of charges or orbitals that would open a gap can be missed."]}, "run_times": {"this_property": ["Our DFT code, r²SCAN+U single point with density of states (34 atoms, 5×5×5 k-mesh, 10×10×10 k-mesh for the density of states, spin-polarised): 12 min on 16 vCPUs (AMD EPYC)."]}}